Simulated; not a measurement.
{"formula": "AlSeI", "space_group": "Pca2_1", "property": "effective masses", "method": {"name": "r²SCAN+rVV10 without spin–orbit coupling or phonons, as the bare bands' conductivity masses, averaged over each edge's carriers at 300 K", "program": "The DFT code and BoltzTraP2 26.3.1", "known_error": "In our tests against HSE06 with spin–orbit coupling, r²SCAN's mean masses were 8% off for the electrons of 12 semiconductors and 13% off for the holes of nine, which were mostly too light."}, "notes": ["The layers lie in the ac plane.", "A carrier's mass is the harmonic mean over directions.", "The distance to the next band is the least at one k-point, among the states within 0.1 eV of the edge.", "Spin–orbit coupling on its heavy atoms can change the masses markedly.", "Coordinates of k are in the reciprocal axes of the conventional cell.", "The remaining notes are on the crystal's structure and ground state.", "The gap in r²SCAN+rVV10 is typically 20 to 30% too narrow, by our tests.", "With spin–orbit coupling a gap in r²SCAN+rVV10 is usually too narrow, so it needn't be nearer the real one than the gap without."], "caution": "Some of these results are doubtful; see the notes after them.", "values": {"electron_mass_mₑ": 0.98, "electron_masses_by_direction_mₑ": {"along c": 0.43, "along a": 2.5, "along b": 3.3}, "electron_mass_within_layers_mₑ": 0.73, "electron_density_of_states_mass_mₑ": 4.2, "effective_density_of_conduction_states_at_300_K_per_cm3": 2.1e+20, "conduction_bottom_at": "near k = (0.01, 0.47, 0.42)", "distance_to_the_next_conduction_band_eV": 0.0, "hole_mass_mₑ": 2.7, "hole_masses_by_direction_mₑ": {"along c": 1.7, "along a": 2.9, "along b": 4.8}, "hole_mass_within_layers_mₑ": 2.2, "hole_density_of_states_mass_mₑ": 5.1, "effective_density_of_valence_states_at_300_K_per_cm3": 2.9e+20, "valence_top_at": "Γ", "distance_to_the_next_valence_band_eV": 0.0}, "structure": {"cell": {"a": 6.716, "b": 9.119, "c": 6.356}, "sites": [["Al", "4a", 0.0871, 0.1152, 0], ["Se", "4a", 0.0689, 0.1094, 0.3834], ["I", "4a", 0.0436, 0.6447, 0.3816]], "relaxed_in": "r²SCAN+rVV10", "starting_structure": "a calculated one, made by putting other elements into a structure from the Materials Project or the Crystallography Open Database and relaxing it with the learned potential PET-OMat"}, "ground_state": {"method": "r²SCAN+rVV10", "program": "dft", "energy_above_hull_meV_per_atom": 8, "magnetic_order": "none"}, "notes_on_the_results": {"notes": ["HSE06 puts the conduction bottom at Γ, so the electrons' masses may differ from these.", "With spin–orbit coupling the valence top is at a point near k = (0.21, 0.5, 0), so the holes' masses may differ from these.", "The remaining notes are on the crystal's structure and ground state.", "The crystal lies 8 meV per atom above another structure of this formula, one built by analogy with a form of InSeI, in space group I4_1/a."]}, "run_times": {"this_property": ["r²SCAN+rVV10 single point with band energies, 6 runs (12 atoms, 24 k-points): from 14 s (bands at 249 k-points) to 38 s (bands at 212 k-points) on 16 vCPUs, summing to 2.5 min.", "r²SCAN+rVV10 single point with band energies (12 atoms, 24 k-points, bands at 2 k-points): 15 s on 4 vCPUs (Intel Xeon).", "BoltzTraP2, band interpolation and Boltzmann transport (12 atoms, 8 bands, 713 irreducible k-points): 22 s on 4 vCPUs (AMD EPYC).", "Together these used 42 vCPU-minutes."]}}